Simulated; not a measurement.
{"formula": "Ba3Ce2O5F2", "space_group": "I4/mmm", "property": "refractive index and optical absorption", "method": {"name": "r²SCAN+U by independent particles, moved to HSE06's gap, without excitons, local fields, phonons or spin–orbit coupling", "program": "dft", "known_error": "We have no test on magnets, and in our tests on 54 other crystals with direct gaps over 1.2 eV, it missed the refractive index measured below the gap by 3% on average."}, "notes": ["Spin–orbit coupling, which is left out, splits a partly filled f shell, and may change the gap and this spectrum markedly.", "The onsets share the error of HSE06's gap. We have no test on such magnets, and in our tests on 44 magnetic insulators of 3d metals HSE06 missed the measured gap by 0.7 eV on average.", "The remaining notes are on the crystal's structure and ground state.", "In our tests on UO₂, CeO₂ and CeF₃, the gap in r²SCAN+U was about 1 to 3 eV too narrow (against the measured gaps in Chen and Kaltsoyannis, J. Phys. Chem. C 126, 11426, 2022; Lukens et al., Chemical Science, 2023; and Itoh et al., Journal of Luminescence, 2009).", "r²SCAN+U can choose the wrong magnetic order, or give one to a crystal that really has none."], "caution": "Some of these results are doubtful; see the notes after them.", "structure": {"cell": {"a": 4.562, "c": 23.204}, "sites": [["Ba", "2a", 0, 0, 0], ["Ba", "4e", 0, 0, 0.178], ["Ce", "4e", 0, 0, 0.4015], ["O", "2b", 0, 0, 0.5], ["O", "8g", 0, 0.5, 0.1131], ["F", "4e", 0, 0, 0.2896]], "relaxed_in": "r²SCAN+U (U = 1 eV on Ce)", "starting_structure": "a calculated one from the Alexandria database"}, "values": {"refractive_index_at_long_wavelengths": 1.87, "electronic_permittivity": 3.49, "refractive_index_at_589_nm": 1.96, "refractive_index_at_589_nm_by_polarisation": {"across c": 1.98, "along c": 1.92}, "birefringence_at_long_wavelengths": 0.041, "birefringence_at_589_nm": 0.066, "abbe_number": null, "onset_of_direct_absorption_at_1_per_μm_eV": 2.45, "onset_above_band_gap_eV": 0.95, "onset_of_direct_absorption_at_10_per_μm_eV": 2.72, "direct_absorption_at_589_nm_per_μm": 0.11, "efficiency_of_an_ideal_solar_cell_0.5_μm_thick_by_direct_absorption_percent": 9.5}, "ground_state": {"method": "r²SCAN+U", "program": "dft", "energy_above_hull_meV_per_atom": 106, "magnetic_order": "antiferromagnetic", "kind_of_order_is_decided_in_this_method": false}, "notes_on_the_results": {"notes": ["Every transition is moved up by 1.25 eV, which makes the least direct gap 1.51 eV, as in HSE06. That is also its band gap, to within 0.02 eV.", "The transition across r²SCAN+U's least direct gap is forbidden or nearly so: its Kane energy 2|p|²/m is under 0.01 eV. No transition at that point up to 3.0 eV higher has a mean Kane energy of 1 eV.", "Direct absorption that is under 1 per μm, but can still matter in a thick piece, begins at the least direct gap of 1.51 eV.", "Some polarisation reaches 1 per μm at 2.44 eV, and at 2.56 eV all of them do, a spread of 0.12 eV. By axis, it is first reached at 2.44 eV across c and 2.56 eV along c.", "Up to 9 eV, the mean ε₂, smoothed by 0.1 eV, has peaks of 1.2 at 2.7 eV and 5.7 at 7.0 eV.", "Light of 589 nm lies above the direct gap, so the index there is the real part of a complex one, which we haven't tested and which can change fast with the wavelength. The mean index rises by 0.1924 from 656 to 486 nm, for an Abbe number of 5.0, which doesn't count, since the crystal absorbs at or near those wavelengths.", "Sunlight (AM1.5G) offers 29.3 mA/cm² above the band gap of 1.49 eV, of which a film 500 nm thick on a mirror, with no reflection at its front, absorbs 8.9. With only the radiative loss of a perfect absorber with that gap, a film's efficiency would be 9.5%. That is as uncertain as the absorption near the edge.", "The shift exceeds the gap that it corrects, so the strength of the absorption near the edge is uncertain. Where that absorption is strong, the index is uncertain too, even at long wavelengths. In a magnet one shift for all transitions is crude, and those within an ion's own shell, which colour many such crystals, are missing. r²SCAN+U misplaces the f levels of Ce, so the transitions from or to them are unreliable.", "The remaining notes are on the crystal's structure and ground state.", "The magnetic order is undecided, since the lowest states are too close to rank with confidence."]}, "run_times": {"this_property": ["HSE06 single point with band energies (24 atoms, 20 k-points, bands at 4 k-points, spin-polarised): 13 min on 16 vCPUs (Intel Xeon).", "r²SCAN+U single point with independent-particle optics, 2 runs (24 atoms, 100 k-points, spin-polarised): 57 s (1 k-point for the optics, 107 empty bands) and 77 min (171 empty bands, k·p interpolation between the k-points) on 16 vCPUs (Intel Xeon).", "Together these used 24 vCPU-hours."]}}